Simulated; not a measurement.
{"material": "amorphous Zr₅₄Cu₄₆", "family": "amorphous metals", "design": {"base": "Cu", "second": "Zr", "second_percent": 54, "third": null, "third_percent": 0, "fourth": null, "fourth_percent": 0}, "nominal_atomic_percent": {"Cu": 46.0, "Zr": 54.0}, "method": "One cell of this glass, which learned potentials quenched from the melt and DFT then relaxed. One cell's values scatter about the glass's. So fast a quench leaves more disorder than a real glass has, and the composition may really crystallise or unmix. VASP then calculated the cells in r²SCAN at one k-point, without spin. A cell counts as relaxed if no force is over 0.15 eV/Å. For the moduli, our DFT code relaxed the atoms of this cell further, to a tolerance of 0.01 eV/Å, in r²SCAN at one k-point, at VASP's volume and with spin treated as in VASP. No atom moved by more than 0.06 Å. Our DFT code then relaxed the atoms again under each of six strains, at ±1%. A cell gives no moduli if an atom then moves by over 0.15 Å. One k-point is coarse for a metal, so a finer mesh could move the moduli either way. The moduli are Voigt's averages, an upper bound. Neighbours are counted within the mean of their solid-angle shells, and their means are over the atoms. The mean bond length is over all those pairs. The check against measurements used each kind of bond's median instead, and not this mean. The formation energy is from the elements' crystals and molecules, whose runs had their own cutoff and k-meshes, with no correction.", "check_against_measurements": {"summary": "Against measurements on amorphous metals, this method's mean error, and its root-mean-square error in a change, were: density 3% high and 9% (31 cases); Young's modulus 9% low and 17% (58 cases, and 2 with no value). Over amorphous materials of all sorts, they were 1% high and 2% for 50 bond lengths, and 1% high and 13% for 53 coordination numbers. No formation energy or thermal conductivity was compared. Magnetisations were compared almost only for alloys rich in Fe, Co and Ni. The spins start parallel, so a dilute alloy can keep a moment here and really be no ferromagnet, as Co₄₅Y₅₅ did, with 0.12 T. Moduli for which DFT relaxed the atoms under strain, as here, weren't compared with measurements. In those that were, a learned potential proposed how the atoms shift, which relaxes them less fully, and so gives stiffer values. So this record's method is probably further below measured moduli, on average, than that comparison shows.", "properties": {"density": {"bar": "missed, with an error in a change of 9%, against a bar of 5.5% and 80% for predicting no change", "least_change_taken_as_resolved": "10%"}, "Young's modulus": {"bar": "unchecked", "least_change_taken_as_resolved": "22%"}}}, "atoms_in_the_cell": {"Cu": 46, "Zr": 54}, "density_g_per_cm3": 7.29, "youngs_modulus_gpa": 69.314, "mean_coordination": 12.18, "mean_bond_length_angstrom": 2.976, "formation_energy_ev_per_atom": -0.047, "bulk_modulus_gpa": 115.399, "shear_modulus_gpa": 24.757, "failures": [], "structure_from_the_learned_potential": {"cubic_cell_side_angstrom": 12.135, "positions_angstrom": {"Cu": [[9.241, 7.249, 6.958], [0.932, 9.948, 2.409], [6.883, 4.254, 8.047], [9.318, 3.621, 4.212], [0.944, 10.095, 11.959], [0.403, 7.675, 3.715], [1.33, 11.969, 3.988], [0.188, 0.229, 11.546], [4.022, 2.658, 6.393], [3.417, 3.854, 8.482], [2.688, 3.858, 4.728], [9.588, 6.769, 0.256], [11.311, 9.384, 7.953], [5.742, 8.862, 0.037], [1.465, 8.522, 7.97], [7.205, 11.674, 5.956], [5.271, 5.739, 9.243], [10.235, 7.51, 2.565], [5.01, 0.468, 6.52], [8.505, 8.903, 8.724], [7.614, 10.072, 4.116], [8.191, 8.336, 11.109], [10.156, 2.4, 2.169], [1.665, 1.737, 5.555], [6.646, 3.957, 10.471], [3.207, 8.977, 9.886], [1.752, 2.234, 2.869], [2.717, 11.743, 5.995], [3.186, 10.478, 3.1], [10.684, 3.932, 9.403], [6.462, 0.499, 3.893], [2.096, 5.794, 0.069], [5.228, 1.89, 2.077], [1.354, 3.821, 9.922], [6.745, 6.896, 7.479], [5.297, 8.853, 2.544], [9.271, 0.638, 7.276], [4.128, 7.027, 11.144], [6.02, 3.974, 0.899], [11.347, 8.289, 5.852], [6.632, 9.311, 6.878], [2.231, 1.521, 10.725], [4.164, 1.692, 12.132], [1.232, 7.919, 10.718], [3.454, 3.545, 1.643], [8.89, 7.881, 4.569]], "Zr": [[10.726, 8.321, 10.371], [6.977, 11.634, 8.572], [4.309, 11.483, 10.766], [1.524, 9.547, 5.341], [11.917, 12.078, 6.513], [11.653, 0.368, 2.261], [10.901, 4.891, 1.937], [3.193, 9.011, 0.673], [6.755, 1.534, 11.771], [0.239, 7.7, 1.079], [9.844, 1.123, 11.88], [7.922, 8.67, 1.752], [6.912, 2.273, 6.121], [10.658, 9.964, 3.732], [10.796, 5.941, 4.862], [6.749, 6.268, 11.768], [4.601, 6.282, 1.603], [8.979, 4.018, 11.966], [0.974, 3.781, 7.218], [8.678, 5.907, 9.345], [2.361, 0.077, 1.096], [7.961, 5.671, 2.57], [7.643, 10.831, 11.411], [6.272, 7.391, 4.602], [11.804, 1.616, 9.278], [3.821, 1.143, 4.108], [2.481, 1.194, 8.133], [7.656, 2.541, 2.563], [4.005, 8.039, 6.814], [10.073, 11.307, 9.454], [10.064, 3.387, 6.863], [1.644, 6.316, 5.96], [9.222, 10.017, 6.41], [3.879, 4.086, 11.123], [5.426, 11.328, 1.57], [0.692, 2.947, 0.41], [11.885, 3.016, 4.328], [8.52, 11.718, 2.092], [1.611, 5.203, 2.763], [10.484, 10.179, 0.515], [11.599, 6.466, 8.072], [9.427, 0.749, 4.671], [4.651, 5.189, 6.56], [5.272, 2.02, 8.973], [8.48, 2.238, 9.26], [5.013, 10.293, 4.925], [7.815, 5.162, 5.695], [4.032, 10.624, 7.984], [3.304, 7.5, 3.881], [5.933, 8.534, 9.508], [11.751, 5.518, 11.045], [5.342, 4.29, 3.777], [1.089, 10.809, 9.401], [2.498, 6.287, 9.079]]}}, "structure_relaxed_by_dft": {"cubic_cell_side_angstrom": 12.137, "positions_angstrom": {"Cu": [[9.126, 7.385, 7.036], [0.909, 9.856, 2.395], [6.401, 4.177, 8.049], [9.3, 3.596, 4.25], [1.028, 10.079, 11.938], [0.423, 7.609, 3.597], [1.354, 11.956, 4.031], [0.174, 0.226, 11.513], [4.113, 2.752, 6.436], [3.689, 3.939, 8.556], [2.792, 3.878, 4.631], [9.588, 6.723, 0.214], [11.33, 9.508, 7.94], [5.683, 8.879, 0.066], [1.48, 8.59, 7.944], [7.172, 11.649, 5.92], [5.258, 5.861, 9.324], [10.256, 7.469, 2.507], [4.936, 0.486, 6.621], [8.47, 9.088, 8.794], [7.599, 10.053, 4.088], [8.136, 8.301, 11.14], [10.279, 2.353, 2.134], [1.643, 1.808, 5.595], [6.578, 3.973, 10.483], [3.14, 9.0, 9.972], [1.86, 2.151, 2.812], [2.637, 11.713, 6.122], [3.161, 10.434, 3.159], [10.287, 4.345, 8.731], [6.528, 0.562, 3.89], [1.964, 5.828, 11.968], [5.297, 1.844, 2.164], [1.7, 3.748, 10.011], [6.563, 6.885, 7.405], [5.333, 8.872, 2.625], [9.227, 0.547, 7.228], [4.098, 7.062, 11.242], [6.088, 3.968, 1.008], [11.308, 8.311, 5.787], [6.6, 9.318, 6.933], [2.273, 1.397, 10.772], [4.125, 1.708, 0.134], [1.081, 7.936, 10.552], [3.631, 3.535, 1.9], [8.989, 7.842, 4.571]], "Zr": [[10.627, 8.262, 10.306], [6.988, 11.639, 8.555], [4.214, 11.386, 10.92], [1.474, 9.514, 5.242], [11.899, 12.044, 6.456], [11.721, 0.247, 2.232], [10.905, 4.872, 1.851], [3.176, 8.956, 0.835], [6.751, 1.514, 11.745], [0.198, 7.636, 0.909], [9.853, 1.145, 11.872], [7.903, 8.643, 1.748], [6.931, 2.165, 6.254], [10.595, 9.954, 3.665], [10.847, 5.869, 4.888], [6.724, 6.275, 11.926], [4.658, 6.253, 1.745], [8.959, 4.003, 11.82], [1.085, 3.999, 7.237], [8.356, 6.002, 9.334], [2.388, 12.128, 1.16], [8.098, 5.636, 2.712], [7.54, 10.781, 11.389], [6.423, 7.365, 4.634], [11.697, 2.042, 9.528], [3.834, 1.116, 4.228], [2.323, 1.403, 8.147], [7.787, 2.466, 2.4], [3.969, 8.123, 6.763], [10.095, 11.479, 9.424], [10.47, 2.849, 6.669], [1.592, 6.343, 5.854], [9.231, 10.035, 6.388], [3.977, 4.194, 11.344], [5.427, 11.322, 1.642], [0.734, 2.935, 0.449], [11.976, 3.022, 4.158], [8.568, 11.669, 2.004], [1.634, 5.21, 2.603], [10.508, 10.101, 0.436], [11.596, 6.608, 7.962], [9.445, 0.697, 4.598], [4.51, 5.368, 6.413], [5.195, 1.86, 9.149], [8.4, 2.33, 9.158], [5.0, 10.343, 4.967], [8.0, 5.045, 6.018], [4.025, 10.704, 8.116], [3.397, 7.424, 3.93], [5.877, 8.523, 9.54], [11.726, 5.275, 10.744], [5.646, 4.168, 3.929], [1.049, 10.882, 9.4], [2.54, 6.321, 9.055]]}}, "run_times": ["melt and quench on the learned potential PET-MAD-S 1.6, 6 runs (100 atoms): 4,202 to 6,326 s each on 4 vCPUs (AMD EPYC, Intel Xeon).", "tight r²SCAN relaxation in our DFT code, 6 runs (100 atoms): 45 to 145 s each on 16 vCPUs (AMD EPYC, Intel Xeon).", "r²SCAN relaxations in our DFT code at a strain of each sign, 31 runs (100 atoms): 62 to 221 s each on 16 vCPUs (AMD EPYC, Intel Xeon)."]}